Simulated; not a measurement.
{"formula": "Zr6NbZn5", "space_group": "Immm", "property": "Bader charges", "method": {"name": "r²SCAN, with Bader's analysis of the density", "program": "our DFT code", "known_error": "In our tests on over 100 crystals, our DFT code's and VASP's mean charges of an element differed by 0.01 e in the median, and by about 0.3 e at most, in perchlorates, where our DFT code's match a calculation with all the electrons."}, "notes": ["Sites are numbered by element in the order of the structure's list, and are given only where an element's atoms differ by 0.05 e or more.", "A Bader charge is not an oxidation state: in a salt it's usually smaller, and in an alloy it also counts how the atoms share the space.", "Our own script averages the atoms' charges, and gives any maximum of the density on a bond between two like atoms of a non-metal or metalloid to those atoms.", "Electrons between the atoms, as in an electride, count as an atom's unless the density has a maximum there."], "values": {"mean_charges_e": {"Zr": 1.06, "Nb": -0.88, "Zn": -1.1}, "charges_of_unlike_sites_e": {"Zn1": -1.07, "Zn2": -1.05, "Zn3": -1.16}, "mean_basin_volumes_Å3": {"Zr": 16.9, "Nb": 22.9, "Zn": 20.2}}, "structure": {"cell": {"a": 4.749, "b": 6.659, "c": 14.24}, "sites": [["Zr", "4g", 0, 0.253, 0], ["Zr", "8l", 0, 0.2495, 0.333], ["Nb", "2b", 0, 0.5, 0.5], ["Zn", "2c", 0.5, 0.5, 0], ["Zn", "4i", 0, 0, 0.1624], ["Zn", "4j", 0.5, 0, 0.3321]], "relaxed_in": "r²SCAN", "starting_structure": "a calculated one from the Alexandria database"}, "ground_state": {"method": "r²SCAN", "program": "our DFT code", "energy_above_hull_meV_per_atom": 24, "magnetic_order": "none"}, "run_times": {"this_property": ["Our DFT code, r²SCAN single point with Bader charges (12 atoms, 432 k-points): 17 s on 16 vCPUs (AMD EPYC)."]}}